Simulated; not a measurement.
{"formula": "CsRb2BAs2", "space_group": "C2/c", "property": "effective masses", "method": {"name": "r²SCAN+rVV10 without spin–orbit coupling or phonons, as the bare bands' conductivity masses, averaged over each edge's carriers at 300 K", "program": "The DFT code and BoltzTraP2 26.3.1", "known_error": "In our tests against HSE06 with spin–orbit coupling, r²SCAN's mean masses were 8% off for the electrons of 12 semiconductors and 13% off for the holes of nine, which were mostly too light."}, "notes": ["A carrier's mass is the harmonic mean over directions.", "The distance to the next band is the least at one k-point, among the states within 0.1 eV of the edge.", "Coordinates of k are in the reciprocal axes of the conventional cell.", "The remaining notes are on the crystal's structure and ground state.", "The gap in r²SCAN+rVV10 is typically 20 to 30% too narrow, by our tests."], "values": {"electron_mass_mₑ": 0.49, "electron_masses_by_direction_mₑ": {"along b": 0.42, "at 18° from the normal to the ab plane": 0.48, "at 18° from a": 0.59}, "electron_density_of_states_mass_mₑ": 0.48, "effective_density_of_conduction_states_at_300_K_per_cm3": 8.3e+18, "conduction_bottom_at": "Γ", "distance_to_the_next_conduction_band_eV": 0.83, "hole_mass_mₑ": 1.8, "hole_masses_by_direction_mₑ": {"at 16° from a": 1.2, "at 16° from the normal to the ab plane": 1.8, "along b": 3.4}, "hole_density_of_states_mass_mₑ": 2.6, "effective_density_of_valence_states_at_300_K_per_cm3": 1.1e+20, "valence_top_at": "zone-boundary point k = (1, 0, 0)", "distance_to_the_next_valence_band_eV": 0.04}, "structure": {"cell": {"a": 9.987, "b": 9.265, "c": 9.821, "beta": 110.89}, "sites": [["Cs", "4e", 0, 0.1579, 0.25], ["Rb", "8f", 0.2094, 0.4477, 0.9832], ["B", "4e", 0, 0.7771, 0.25], ["As", "8f", 0.1234, 0.225, 0.6452]], "relaxed_in": "r²SCAN+rVV10", "starting_structure": "a calculated one, made by putting other elements into a structure from the Materials Project or the Crystallography Open Database and relaxing it with the learned potential PET-OMat"}, "ground_state": {"method": "r²SCAN+rVV10", "program": "dft", "energy_above_hull_meV_per_atom": 1, "magnetic_order": "none"}, "run_times": {"this_property": ["r²SCAN+rVV10 single point with band energies, 5 runs (12 atoms, 30 k-points): from 8 s (bands at 44 k-points) to 77 s (bands at 320 k-points) on 16 vCPUs, summing to 2.5 min.", "BoltzTraP2, band interpolation and Boltzmann transport (12 atoms, 6 bands, 557 irreducible k-points): 5 s on 4 vCPUs (Intel Xeon).", "Together these used 40 vCPU-minutes."]}}